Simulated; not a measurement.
{"formula": "Ag3PSe4", "space_group": "Pmn2_1", "property": "elastic stiffness", "method": {"name": "r²SCAN, from the stresses under strains of about 1% with the atoms relaxed, at 0 K", "program": "dft", "known_error": "In our tests of r²SCAN on semiconductors and insulators without moments, the bulk modulus was typically 6% from the measured one (167 crystals), and the shear modulus 4%, mostly too high (57)."}, "notes": ["The constants are the independent ones, in Voigt's notation, with x along a and y in the plane of a and b.", "The first three moduli are a polycrystal's, as Hill's means of Reuss's and Voigt's bounds, and they give the sound speeds and the Debye temperature. The hydrostatic bulk modulus is a single crystal's, in the limit of zero pressure. The minimum conductivity is Cahill's estimate of what vibrations alone would carry in the same solid fully disordered, at high temperature, and isn't the crystal's.", "An elastically stable crystal can still have unstable vibrations.", "The remaining notes are on the crystal's structure and ground state.", "r²SCAN puts Cu's and Ag's filled d levels too high, so such a compound's gap is typically 0.6 to 1.1 eV too narrow, and can close."], "caution": "The crystal's structure or ground state is in some doubt; see the notes after the results.", "structure": {"cell": {"a": 7.957, "b": 7.346, "c": 6.675}, "sites": [["Ag", "2a", 0, 0.1626, 0], ["Ag", "4b", 0.2045, 0.2793, 0.3771], ["P", "2a", 0, 0.7986, 0.4069], ["Se", "2a", 0, 0.0644, 0.5688], ["Se", "2a", 0, 0.811, 0.0736], ["Se", "4b", 0.225, 0.6372, 0.5024]], "relaxed_in": "r²SCAN", "starting_structure": "a calculated one from the Materials Project"}, "values": {"bulk_modulus_GPa": 41.5, "shear_modulus_GPa": 12.6, "young_modulus_GPa": 34.2, "poisson_ratio": 0.36, "elastically_stable": true, "elastic_constants_GPa": {"C11": 62.2, "C12": 37.8, "C13": 22.1, "C22": 72.7, "C23": 34.4, "C33": 58.8, "C44": 12.2, "C55": 10.8, "C66": 9.0}, "density_g_per_cm3": 5.71, "hydrostatic_bulk_modulus_GPa": 40.6, "bulk_modulus_bounds_GPa": [40.6, 42.5], "shear_modulus_bounds_GPa": [12.1, 13.0], "universal_anisotropy_index": 0.43, "bulk_over_shear_modulus": 3.31, "young_moduli_along_x_y_z_GPa": [42.1, 41.1, 42.1], "linear_compressibilities_along_x_y_z_per_TPa": [10.2, 3.09, 11.4], "longitudinal_sound_speed_km_per_s": 3.2, "transverse_sound_speed_km_per_s": 1.48, "mean_sound_speed_km_per_s": 1.67, "debye_temperature_K": 172, "minimum_lattice_thermal_conductivity_W_per_m_K": 0.41}, "ground_state": {"method": "r²SCAN", "program": "dft", "energy_above_hull_meV_per_atom": 2, "magnetic_order": "none"}, "notes_on_the_results": {"notes": ["The remaining notes are on the crystal's structure and ground state.", "The crystal's relaxation moved far from the starting structure."]}, "run_times": {"this_property": ["r²SCAN relaxation in a fixed cell for the elastic constants, 7 runs (16 atoms, 150 k-points): from 2.2 min (8 steps) to 7.5 min (7 steps) on 16 vCPUs, summing to 34 min.", "r²SCAN single point for the elastic constants (16 atoms, 150 k-points): 1.7 min on 4 vCPUs (Intel Xeon).", "Together these used 9.3 vCPU-hours."]}}